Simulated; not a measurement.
{"material": "amorphous SiO₂/largely crystalline HfO₂ with an oxide layer of 75% La and 25% Ac", "family": "dipole layers between amorphous silica and largely crystalline hafnia", "design": {"dopant": "Ac", "codopant": "La", "share": 75}, "added_cations_1e14_per_cm2": {"Ac": 1.81, "La": 5.44}, "method": "Learned potentials made this structure. NEP89 quenched the two films, and PET-MAD relaxed them, and then, with every mass set to 25 u, melted the middle of the stack at 5000 K, held it at 3200 K for 4.5 ps, cooled it to 1400 K in 9 ps and then to 100 K, and relaxed it. r²SCAN at 500 eV (PAW, Γ point, dipole correction) then relaxed it for up to 12 steps, towards 0.12 eV/Å. Atoms tagged 0 stayed where the potentials put them, and those tagged 2 moved as one body. The undoped stacks' and crystalline oxides' values were calculated beforehand in the DFT code, with the same PAW files. A threshold shift is the vacuum step of a blank, which is the same stack with a layer of HfO₂, less this stack's.", "check_against_measurements": "This method missed its check: for six elements, differences between mean shifts were 0.32 V off, where 0.25 was allowed and predicting no change gives 0.44. That supports a large change's direction, and not its size. The other quantities are unchecked. No measured shift was compared for Ac.", "limits": "There is no silicon channel, gate metal or fixed charge, and the layer was put at the interface by hand. The potentials have no explicit long-range electrostatics. PET-MAD's energies favour large dipoles more than r²SCAN's do, so it probably exaggerates differences between layers. The slab's free faces can set its gap. The melt's height is fixed by an assumed volume for each oxide, which the added thickness mostly repeats.", "note": "This is one small glass. Its step scatters from glass to glass by 0.6 to 1.2 V, depending on the layer, so only the mean of many is a prediction. A state's shares are as the DFT code divides it among the atoms, and another division would give other shares.", "zero_of_the_shifts": "The blank only adds HfO₂ to HfO₂, which should shift nothing, yet its vacuum step lies 0.26 ± 0.05 V from that of the stack with no layer, for an unknown cause. So the zero of these shifts is unsure by about that much, and those from the blank were mostly more negative than the measured ones.", "threshold_shift_of_all_cells_V": {"mean": -0.598, "standard_error": 0.068, "cells": 128, "mean_from_the_stack_with_no_layer": -0.333}, "r2SCAN": {"vacuum_step_hafnia_less_silica_eV": -1.274, "slab_gap_eV": 3.901, "highest_filled_state_shares": {"O": 0.92, "Si": 0.0, "Hf": 0.02, "La": 0.05, "Ac": 0.01}, "lowest_empty_state_shares": {"O": 0.51, "Si": 0.0, "Hf": 0.48, "La": 0.01, "Ac": 0.0}, "threshold_shift_V": 0.007, "largest_force_left_eV_per_angstrom": 0.082, "dopants": {"Ac": {"effective_coordination_number": 6.67, "oxygen_bond_angstrom": 2.599, "share_of_its_oxygens_on_Si": 0.29, "share_of_its_oxygens_on_Hf": 0.5}, "La": {"effective_coordination_number": 5.14, "oxygen_bond_angstrom": 2.425, "share_of_its_oxygens_on_Si": 0.48, "share_of_its_oxygens_on_Hf": 0.52}}, "Si_O_Si_bridges": 42, "oxygens_on_one_Si": 12, "O_O_bonds": 0}, "structure_from_the_learned_potentials": {"cell_angstrom": [10.5, 10.5, 30.0], "elements": "O O Si O O O O O O Si Si O Si Si Si O O O Si O O O Si O O O Si Si O O Si O O O Si O Si O O Si O O O O O Si O Si O Si Si O O Si Si Si O O O O O Si O O O O Si Si O O O O Hf O O Hf Hf O O Hf O O O Hf O O O O O O O O O Hf O O O Hf Hf O O Hf O Hf O O Hf O Hf O Hf O O O Hf O Hf Hf O O O O O Hf Hf O Hf Hf Hf Hf O O O O O O Hf O O O O Hf O O La O O O O O O La La O Ac La O O O O La O Ac La", "tags": "01111011100000101111101111100001011011100010001001100011011011101101010121122121111122211211222211222111122221212111122222112112111111221122222211111111111111111111", "positions_angstrom": [[4.499, 5.243, 8.228], [2.079, 2.651, 9.859], [4.876, 3.224, 13.178], [3.832, 9.496, 18.983], [5.421, 8.996, 11.352], [5.368, 9.921, 8.058], [7.057, 0.56, 15.135], [1.692, 3.624, 12.31], [8.001, 9.444, 11.038], [0.792, 3.009, 8.879], [7.914, 2.068, 6.604], [8.447, 5.785, 8.737], [2.76, 0.124, 5.864], [0.438, 2.083, 6.094], [7.641, 5.186, 10.13], [2.792, 8.955, 5.45], [0.859, 7.054, 12.461], [8.064, 5.698, 11.641], [9.954, 9.586, 14.247], [0.246, 9.431, 11.271], [2.852, 8.703, 12.1], [0.823, 3.657, 5.709], [3.932, 8.586, 10.891], [6.173, 0.769, 10.079], [7.162, 7.815, 18.365], [9.167, 1.149, 10.678], [2.761, 3.418, 11.134], [3.788, 9.513, 8.251], [1.086, 4.467, 8.16], [6.609, 2.054, 5.599], [2.963, 7.455, 6.281], [4.001, 7.126, 10.248], [4.731, 3.863, 5.974], [6.261, 3.986, 12.804], [4.533, 5.673, 9.775], [4.02, 1.155, 5.445], [1.22, 8.567, 12.315], [9.346, 0.101, 13.086], [8.317, 4.956, 14.202], [8.201, 5.135, 7.28], [9.337, 1.757, 5.851], [6.716, 5.608, 6.711], [3.974, 2.565, 11.933], [8.079, 3.522, 7.308], [2.84, 0.066, 7.483], [6.01, 0.874, 8.474], [6.097, 5.63, 10.109], [5.057, 2.26, 6.132], [9.622, 5.495, 6.51], [9.002, 2.773, 10.848], [6.536, 10.156, 11.216], [3.342, 8.028, 7.758], [1.396, 0.926, 5.404], [5.08, 5.308, 6.699], [5.835, 0.395, 14.049], [7.222, 5.35, 13.051], [7.493, 1.018, 7.795], [6.609, 0.465, 12.606], [3.903, 4.095, 14.111], [1.676, 6.366, 6.298], [3.576, 4.705, 10.614], [10.365, 10.089, 17.037], [10.073, 3.339, 9.806], [4.261, 6.503, 5.901], [3.415, 9.648, 9.808], [9.249, 8.205, 14.456], [0.707, 5.04, 6.647], [9.347, 10.255, 11.459], [0.707, 1.94, 7.676], [9.285, 3.15, 12.356], [5.08, 1.998, 7.744], [9.999, 0.142, 15.527], [9.029, 4.675, 23.057], [5.655, 10.032, 20.99], [4.808, 9.712, 14.21], [3.778, 2.089, 24.163], [7.278, 2.09, 24.165], [5.628, 4.825, 20.902], [5.527, 6.038, 24.538], [4.976, 7.98, 18.045], [2.049, 10.231, 20.997], [5.26, 1.962, 20.323], [3.485, 8.489, 16.554], [10.321, 6.832, 20.67], [0.274, 8.812, 22.781], [9.03, 3.233, 24.587], [3.777, 8.811, 22.778], [8.513, 7.735, 20.614], [7.682, 2.614, 19.594], [3.781, 6.09, 22.579], [8.985, 5.216, 20.872], [0.137, 8.72, 19.736], [7.272, 8.81, 22.78], [9.022, 9.924, 23.065], [7.275, 6.091, 22.579], [9.023, 0.79, 24.537], [2.151, 4.784, 20.888], [0.298, 0.38, 20.31], [5.525, 9.928, 23.068], [7.282, 3.561, 22.771], [2.026, 3.231, 24.581], [8.621, 9.036, 19.036], [5.543, 2.674, 17.396], [7.082, 0.983, 20.547], [0.446, 2.342, 20.006], [0.278, 6.092, 22.578], [5.53, 4.678, 23.056], [5.526, 0.793, 24.544], [0.274, 7.334, 24.168], [8.903, 10.389, 20.869], [3.776, 7.336, 24.168], [5.475, 6.759, 16.479], [9.022, 8.479, 24.592], [7.314, 0.077, 18.736], [3.355, 10.48, 17.165], [2.313, 5.941, 15.482], [5.925, 3.556, 19.185], [0.276, 2.088, 24.161], [2.025, 6.036, 24.534], [3.78, 3.56, 22.769], [2.026, 0.789, 24.534], [0.274, 0.841, 22.578], [8.316, 2.418, 16.704], [7.133, 6.301, 20.303], [7.272, 7.335, 24.169], [5.155, 1.897, 14.096], [6.771, 1.146, 17.077], [2.025, 9.923, 23.062], [3.85, 5.847, 20.314], [2.136, 3.235, 19.443], [9.939, 0.421, 18.351], [1.522, 3.815, 17.739], [3.967, 4.239, 18.993], [3.295, 6.783, 18.652], [3.783, 0.841, 22.58], [2.025, 8.478, 24.59], [3.9, 0.357, 20.402], [5.349, 10.179, 17.05], [7.273, 0.841, 22.581], [0.278, 3.561, 22.767], [5.523, 8.482, 24.596], [2.029, 4.675, 23.056], [9.026, 6.038, 24.536], [5.528, 3.235, 24.582], [1.33, 7.138, 17.25], [9.494, 8.699, 17.189], [3.003, 1.567, 15.943], [1.039, 9.444, 13.745], [0.321, 5.999, 19.042], [0.496, 2.888, 14.728], [5.335, 7.245, 20.075], [7.92, 6.872, 15.935], [3.488, 3.979, 16.4], [6.35, 6.549, 13.68], [0.407, 5.193, 13.853], [4.259, 7.414, 14.613], [9.818, 5.738, 16.429], [7.164, 5.1, 18.685], [1.409, 9.748, 17.069], [7.684, 3.543, 10.232], [2.079, 1.674, 13.88], [2.953, 1.438, 18.902], [9.49, 3.982, 18.233], [8.707, 2.357, 14.427]]}, "structure_after_r2SCAN": {"cell_angstrom": [10.5, 10.5, 30.0], "elements": "O O Si O O O O O O Si Si O Si Si Si O O O Si O O O Si O O O Si Si O O Si O O O Si O Si O O Si O O O O O Si O Si O Si Si O O Si Si Si O O O O O Si O O O O Si Si O O O O Hf O O Hf Hf O O Hf O O O Hf O O O O O O O O O Hf O O O Hf Hf O O Hf O Hf O O Hf O Hf O Hf O O O Hf O Hf Hf O O O O O Hf Hf O Hf Hf Hf Hf O O O O O O Hf O O O O Hf O O La O O O O O O La La O Ac La O O O O La O Ac La", "tags": "01111011100000101111101111100001011011100010001001100011011011101101010121122121111122211211222211222111122221212111122222112112111111221122222211111111111111111111", "positions_angstrom": [[4.499, 5.243, 8.228], [2.085, 2.649, 9.836], [4.805, 3.24, 13.177], [3.662, 9.496, 18.967], [5.353, 8.992, 11.344], [5.368, 9.921, 8.058], [6.938, 0.478, 15.144], [1.635, 3.613, 12.268], [7.921, 9.442, 11.013], [0.792, 3.009, 8.879], [7.914, 2.068, 6.604], [8.447, 5.785, 8.737], [2.76, 0.124, 5.864], [0.438, 2.083, 6.094], [7.615, 5.21, 10.13], [2.792, 8.955, 5.45], [0.795, 7.066, 12.406], [8.016, 5.705, 11.652], [9.84, 9.586, 14.207], [0.173, 9.448, 11.22], [2.768, 8.726, 12.072], [0.823, 3.657, 5.709], [3.865, 8.587, 10.883], [6.129, 0.781, 10.08], [6.992, 7.844, 18.35], [9.094, 1.152, 10.635], [2.74, 3.409, 11.128], [3.788, 9.513, 8.251], [1.086, 4.467, 8.16], [6.609, 2.054, 5.599], [2.963, 7.455, 6.281], [3.937, 7.123, 10.243], [4.731, 3.863, 5.974], [6.16, 4.014, 12.723], [4.511, 5.681, 9.776], [4.02, 1.155, 5.445], [1.136, 8.582, 12.272], [9.247, 0.1, 13.042], [8.17, 4.917, 14.199], [8.201, 5.135, 7.28], [9.337, 1.757, 5.851], [6.716, 5.608, 6.711], [3.918, 2.538, 11.948], [8.079, 3.522, 7.308], [2.84, 0.066, 7.483], [6.01, 0.874, 8.474], [6.08, 5.687, 10.093], [5.057, 2.26, 6.132], [9.622, 5.495, 6.51], [8.96, 2.777, 10.819], [6.462, 10.155, 11.215], [3.342, 8.028, 7.758], [1.396, 0.926, 5.404], [5.08, 5.308, 6.699], [5.724, 0.4, 14.039], [7.112, 5.357, 13.03], [7.493, 1.018, 7.795], [6.52, 0.461, 12.606], [3.841, 4.132, 14.092], [1.676, 6.366, 6.298], [3.586, 4.685, 10.622], [10.219, 10.091, 17.007], [10.064, 3.322, 9.797], [4.261, 6.503, 5.901], [3.378, 9.658, 9.794], [9.138, 8.202, 14.412], [0.707, 5.04, 6.647], [9.267, 10.258, 11.415], [0.707, 1.94, 7.676], [9.221, 3.147, 12.332], [5.08, 1.998, 7.744], [9.865, 0.135, 15.49], [8.857, 4.719, 23.048], [5.49, 10.054, 20.983], [4.633, 9.769, 14.168], [3.605, 2.132, 24.153], [7.105, 2.133, 24.155], [5.466, 4.846, 20.891], [5.354, 6.082, 24.528], [4.813, 7.982, 18.01], [1.884, 10.273, 20.994], [5.095, 1.96, 20.273], [3.355, 8.506, 16.515], [10.156, 6.849, 20.649], [0.101, 8.856, 22.772], [8.858, 3.277, 24.577], [3.605, 8.855, 22.769], [8.347, 7.753, 20.589], [7.522, 2.646, 19.624], [3.609, 6.133, 22.57], [8.813, 5.245, 20.877], [-0.02, 8.743, 19.746], [7.1, 8.854, 22.77], [8.85, 9.968, 23.055], [7.103, 6.135, 22.57], [8.851, 0.833, 24.528], [1.98, 4.817, 20.878], [0.134, 0.401, 20.288], [5.353, 9.972, 23.058], [7.11, 3.605, 22.762], [1.854, 3.275, 24.571], [8.458, 9.051, 19.014], [5.409, 2.707, 17.376], [6.918, 0.998, 20.53], [0.303, 2.364, 19.991], [0.106, 6.136, 22.568], [5.358, 4.721, 23.046], [5.354, 0.836, 24.534], [0.102, 7.378, 24.158], [8.739, 10.415, 20.858], [3.604, 7.379, 24.158], [5.321, 6.752, 16.457], [8.849, 8.523, 24.582], [7.18, 0.113, 18.714], [3.189, 10.497, 17.143], [2.201, 5.952, 15.45], [5.773, 3.569, 19.17], [0.104, 2.132, 24.152], [1.853, 6.08, 24.524], [3.608, 3.604, 22.76], [1.854, 0.833, 24.525], [0.101, 0.884, 22.569], [8.146, 2.424, 16.665], [6.969, 6.317, 20.273], [7.1, 7.379, 24.159], [5.159, 1.952, 14.123], [6.615, 1.155, 17.049], [1.853, 9.967, 23.053], [3.683, 5.869, 20.284], [1.996, 3.248, 19.428], [9.81, 0.437, 18.32], [1.384, 3.854, 17.749], [3.815, 4.256, 18.99], [3.134, 6.782, 18.618], [3.611, 0.884, 22.571], [1.853, 8.522, 24.581], [3.733, 0.355, 20.365], [5.179, 10.21, 17.069], [7.101, 0.885, 22.572], [0.106, 3.605, 22.758], [5.35, 8.526, 24.587], [1.857, 4.719, 23.046], [8.854, 6.082, 24.526], [5.356, 3.279, 24.573], [1.161, 7.108, 17.198], [9.337, 8.712, 17.176], [2.876, 1.578, 15.907], [0.929, 9.453, 13.702], [0.131, 6.034, 19.02], [0.353, 2.843, 14.687], [5.171, 7.255, 20.054], [7.794, 6.864, 15.896], [3.352, 4.002, 16.375], [6.247, 6.562, 13.654], [0.247, 5.182, 13.762], [4.112, 7.403, 14.592], [9.678, 5.761, 16.398], [7.008, 5.119, 18.662], [1.263, 9.74, 17.024], [7.656, 3.566, 10.197], [1.934, 1.652, 13.847], [2.794, 1.449, 18.865], [9.328, 3.968, 18.24], [8.562, 2.329, 14.398]]}, "run_times": ["melt and quench of 2 cells with the learned potential PET-MAD, 64 runs (164 atoms): 1,995 to 6,386 s each on 4 vCPUs (AMD EPYC, Intel Xeon).", "r²SCAN relaxation, 128 runs (164 atoms): 280 to 3,078 s each on 16 vCPUs (AMD EPYC, Intel Xeon).", "HSE06 single point, 4 runs (164 atoms): 790 to 1,304 s each on 16 vCPUs (AMD EPYC, Intel Xeon)."]}